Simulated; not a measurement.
{"formula": "YScSb", "space_group": "P4/nmm", "property": "surface energy and work function", "of": {"face": "(1 0 1)", "termination": "Sb, with Sc at 1.01 Å beneath it as cut"}, "method": {"name": "r²SCAN on a slab", "program": "dft", "known_error": "In our r²SCAN tests on four faces of Fe and Ni, work functions were 0.25 to 1.0 eV too low, and Fe's mean surface energy matched measurement; other magnets' are untested."}, "notes": ["Those differ slightly, which adds to the error of any difference between the runs, and can by itself fail a check.", "The slab was started in the crystal's magnetic order, and no other was tried at the face.", "The surface stress is rough: in our test on one face of a metal, it went from 0.8 to 1.9 N/m with the mesh and the thickness.", "The cut isn't flat, but goes round some atoms.", "The slab is bare and stoichiometric. A learned potential (PET-OMat) chose its cut and starting positions, from which r²SCAN relaxed it. A reconstruction may have been missed, and no other thickness was tried.", "The values leave out spin–orbit coupling."], "caution": "The crystal's structure or ground state is in some doubt; see the notes after the results.", "values": {"surface_energy_J_per_m2": 1.26, "work_function_eV": 4.09, "tensile_surface_stress_averaged_over_directions_N_per_m": 1.1, "outer_atoms_move_out_from_slab_middle_A": {"Sb": -0.14}}, "structure": {"origin_choice": 2, "cell": {"a": 4.34, "c": 8.186}, "sites": [["Y", "2c", 0.25, 0.25, 0.3499], ["Sc", "2a", 0.75, 0.25, 0], ["Sb", "2c", 0.25, 0.25, 0.7356]], "relaxed_in": "r²SCAN", "starting_structure": "a calculated one from the Materials Cloud three-dimensional crystals database, as copied in the data set Massive Atomic Diversity", "slab": {"atoms": 18, "thickness_A": 11.5, "surface_cell": {"a": 4.34, "b": 9.27, "gamma": 90.0}}}, "ground_state": {"method": "r²SCAN", "program": "dft", "energy_above_hull_meV_per_atom": 0, "magnetic_order": "ferromagnetic", "kind_of_order_is_decided_in_this_method": false}, "notes_on_the_results": {"notes": ["The cut breaks 14.9 Y–Sb (3.15 to 3.16 Å), 5.0 Sc–Sb (3.06 Å), 5.0 Sc–Sc (3.07 Å), 5.0 Y–Sc (3.59 Å) and 5.0 Y–Y (3.93 Å) bonds per nm², for the two new faces together.", "Another cut of this face gives 1.29 J/m², as the mean of its two sides.", "The remaining notes are on the crystal's structure and ground state.", "Learned potentials relaxed some other structures of this formula and put them higher, and DFT didn't calculate them, so one may still be lower.", "The magnetic order is undecided, since the lowest states are too close to rank with confidence. DFT often gives a metal weak moments that the real one lacks, so this one's may not be real."]}, "run_times": {"this_property": ["The learned potential PET-OMat, first guess at the structure, which DFT may not use (6 atoms): 11 s on 4 vCPUs (AMD EPYC).", "The learned potential PET-OMat, screening and relaxations of candidate slabs, 3 runs (at most 96 atoms): from 26 s (1 face) to 92 s (12 faces) on 16 vCPUs, summing to 2.5 min.", "r²SCAN relaxation in a fixed cell, 4 runs (spin-polarised, cell with vacuum): from 18 s (12 atoms, 81 k-points, 4 steps) to 7.5 min (36 atoms, 27 k-points, 5 steps) on 16 vCPUs (AMD EPYC), summing to 14 min.", "r²SCAN single point, 9 runs (spin-polarised): from 17 s (6 atoms, 1,352 k-points) to 6.7 min (36 atoms, 52 k-points, cell with vacuum) on 16 vCPUs (AMD EPYC), summing to 14 min.", "r²SCAN relaxation in a fixed cell (18 atoms, 45 k-points, spin-polarised, cell with vacuum, 4 steps): 2.8 min on 16 vCPUs (AMD EPYC).", "Together these used 8.9 vCPU-hours.", "These runs were for 5 cuts of its faces together."]}}